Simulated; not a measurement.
{"formula": "Rb5Hg19", "space_group": "I4/m", "property": "electric field gradients and quadrupole couplings", "method": {"name": "r²SCAN", "program": "dft", "known_error": "These runs use's own PAW data, which differ from the ground state's."}, "notes": ["The gradients are for atoms at rest. Vzz is the tensor's principal value of largest size. A coupling is the size of eQVzz/h, for the isotope's tabulated quadrupole moment Q (Stone, IAEA, INDC(NDS)-0833, 2021). A site's number counts its element's sites in the structure's order.", "Spin–orbit coupling is left out, which can move the gradients at and beside Hg. In our tests it moved some heavy elements' by next to nothing, and Bi's in Bi₂Se₃ by over half."], "structure": {"cell": {"a": 11.876, "c": 10.706}, "sites": [["Rb", "2a", 0, 0, 0], ["Rb", "8h", 0.1752, 0.3794, 0], ["Hg", "2b", 0, 0, 0.5], ["Hg", "4d", 0, 0.5, 0.25], ["Hg", "16i", 0.0802, 0.1726, 0.2859], ["Hg", "16i", 0.1127, 0.7042, 0.1396]], "relaxed_in": "r²SCAN", "starting_structure": "a calculated one from the Materials Project"}, "values": {"sites": {"Rb1": {"Vzz_1e21_V_per_m2": -0.53, "asymmetry": 0.0, "isotope": "87Rb", "quadrupole_coupling_size_MHz": 1.72, "highest_NQR_line_MHz": 0.859}, "Rb2": {"Vzz_1e21_V_per_m2": 0.96, "asymmetry": 0.79, "isotope": "87Rb", "quadrupole_coupling_size_MHz": 3.11, "highest_NQR_line_MHz": 1.71}, "Hg1": {"Vzz_1e21_V_per_m2": -5.61, "asymmetry": 0.0, "Vzz_axis": "along c", "isotope": "201Hg", "quadrupole_coupling_size_MHz": 52.5, "highest_NQR_line_MHz": 26.2}, "Hg2": {"Vzz_1e21_V_per_m2": 16.3, "asymmetry": 0.0, "Vzz_axis": "along c", "isotope": "201Hg", "quadrupole_coupling_size_MHz": 153, "highest_NQR_line_MHz": 76.5}, "Hg3": {"Vzz_1e21_V_per_m2": 12.4, "asymmetry": 0.29, "Vzz_axis": "at 66° to its shortest bond (to Hg)", "isotope": "201Hg", "quadrupole_coupling_size_MHz": 116, "highest_NQR_line_MHz": 58.9}, "Hg4": {"Vzz_1e21_V_per_m2": 6.76, "asymmetry": 0.74, "Vzz_axis": "at 79° to its shortest bond (to Hg)", "isotope": "201Hg", "quadrupole_coupling_size_MHz": 63.2, "highest_NQR_line_MHz": 34.4}}}, "ground_state": {"method": "r²SCAN", "program": "dft", "energy_above_hull_meV_per_atom": 0, "magnetic_order": "none"}, "notes_on_the_results": {"notes": ["At Rb1 and Rb2, a coarser mesh of k-points may change the gradient by up to a quarter, or by 0.04 × 10²¹ V/m² where it is small.", "We haven't compared a gradient at Hg1, Hg2, Hg3 and Hg4 with measurement, so the known error doesn't cover it."]}, "run_times": {"this_property": ["r²SCAN single point with electric field gradients (24 atoms, 256 k-points): 29 s on 16 vCPUs (Intel Xeon).", "r²SCAN single point with electric field gradients on a coarser k-mesh as a check (24 atoms, 5×5×5 k-mesh): 70 s on 4 vCPUs (Intel Xeon).", "Together these used 12 vCPU-minutes."]}}